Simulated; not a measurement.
{"material": "amorphous Si₄₀As₂₀Se₄₀", "family": "selector and phase-change alloys", "design": {"base": "As", "second": "Se", "second_percent": 40, "third": "Si", "third_percent": 40, "fourth": null, "fourth_percent": 0}, "nominal_atomic_percent": {"As": 20.0, "Se": 40.0, "Si": 40.0}, "method": "A learned potential (a NEP) cooled 6 melts of about 100 atoms (starting temperature 1200 K) at 0.7 K/ps, under 0.3 GPa, and another, PET-MAD, annealed them. r²SCAN+rVV10 then relaxed each glass's atoms and volume at 0 K. The melts were cooled under a load, which was chosen to bring six trial glasses near their measured densities. So fast a quench leaves more disorder than a real glass has, and the composition may really crystallise or unmix. VASP then calculated the cells in r²SCAN+rVV10 at one k-point, without spin. A cell counts as relaxed if no force is over 0.15 eV/Å. A learned potential proposes how the ions follow a strain or a field, and directions in which it slides are pinned. That can leave one cell's modulus a fifth too high. The moduli are Voigt's averages, an upper bound. Neighbours are counted within 0.4 Å of the sum of their covalent radii but not across four-membered rings, and their means are over the atoms. The mean bond length averages each kind of bond's median. The formation energy is from the elements' crystals and molecules, whose runs had their own cutoff and k-meshes, with no correction. The electrons' responses are plain r²SCAN's. The spectrum is of independent electrons on a finer mesh, with the empty bands raised by HSE06's shift. Tauc's line is fitted where α is 100,000 to 400,000 per cm. The index is at 1550 nm, from that spectrum alone. The index leaves out the defects' absorption, below the Tauc gap or under 0.25 eV in r²SCAN. A nearly gapless cell's index can be a fifth from the others'.", "check_against_measurements": {"summary": "Against measurements on chalcogenide films and glasses, this method's mean error, and its root-mean-square error in a change, were: density 3% low and 4% (32 cases, and 1 with no value); Young's modulus 14% low and 20% (32 cases); index 7% high and 11% (18 cases); dielectric constant κ 4% high and 24% (8 cases, and 2 with no value); Tauc gap 22% low and 29% (27 cases). Over amorphous materials of all sorts, they were 1% high and 2% for 50 bond lengths, and 1% high and 13% for 53 coordination numbers. Between like materials the Tauc gap did no better than predicting no change. There were too few cases to judge dielectric constant κ. No formation energy or thermal conductivity was compared.", "properties": {"density": {"bar": "met", "least_change_taken_as_resolved": "10%"}, "Young's modulus": {"bar": "missed, with an error in a change of 20%, against a bar of 13% and 44% for predicting no change", "least_change_taken_as_resolved": "22%"}, "refractive index": {"bar": "missed, with an error in a change of 11%, against a bar of 3.5% and 22% for predicting no change", "least_change_taken_as_resolved": "13%"}, "mean bond length": {"bar": "missed, with an error in a change of 2.7% among films, against a bar of 2% and 22% for predicting no change", "least_change_taken_as_resolved": "4%"}, "mean coordination number": {"bar": "missed, with an error in a change of 13% (15% among films), against a bar of 10% and 69% for predicting no change", "least_change_taken_as_resolved": "17%"}}, "failed": {"Tauc gap, between like materials": "an error in a change of 29%, against a bar of 9% and 24% for predicting no change"}}, "remarks": ["Tauc's line is fitted to the cells' mean r²SCAN spectrum of independent electrons, raised by that much, where α is 100,000 to 400,000 cm⁻¹."], "density_g_per_cm3": {"mean": 3.475, "standard_error": 0.05, "cells": 6}, "youngs_modulus_gpa": {"mean": 29.479, "standard_error": 1.049, "cells": 6}, "refractive_index": {"mean": 2.602, "standard_error": 0.039, "cells": 4}, "static_dielectric_constant": {"mean": 8.484, "standard_error": 0.435, "cells": 4}, "tauc_gap_ev": {"mean": 1.889, "standard_error": 0.069, "cells": 4}, "mean_coordination": {"mean": 3.007, "standard_error": 0.004, "cells": 6}, "mean_bond_length_angstrom": {"mean": 2.347, "standard_error": 0.002, "cells": 6}, "formation_energy_ev_per_atom": {"mean": -0.181, "standard_error": 0.003, "cells": 6}, "reuss_lower_bound_on_youngs_modulus_gpa": 26.393, "neighbours": {"As": {"As": {"number": 0.867, "median_distance_angstrom": 2.492}, "Se": {"number": 0.258, "median_distance_angstrom": 2.435}, "Si": {"number": 1.858, "median_distance_angstrom": 2.394}}, "Se": {"As": {"number": 0.129, "median_distance_angstrom": 2.435}, "Si": {"number": 1.896, "median_distance_angstrom": 2.301}}, "Si": {"As": {"number": 0.929, "median_distance_angstrom": 2.394}, "Se": {"number": 1.896, "median_distance_angstrom": 2.301}, "Si": {"number": 1.175, "median_distance_angstrom": 2.352}}}, "spectrum": {"note": "Near and below the gap it includes the defect states that so fast a quench leaves.", "photon_energy_ev": [0.9, 1.4, 1.9, 2.4, 2.9, 3.4, 3.9, 4.4, 4.9], "epsilon_2": [0.266, 0.937, 0.706, 1.502, 2.897, 4.825, 6.76, 8.29, 9.505]}, "notes_on_the_results": {"remarks": ["HSE06's highest filled and lowest empty levels at Γ, which may be a defect's, lie 0.68, 1.64, 1.17, 0.81 eV apart in the cells. It puts the six levels on each side of the gap 0.47 eV further apart, on average, than r²SCAN does.", "The cells' own indices are 2.669, 2.497, 2.587, 2.651, and those cells' mean density is 3.422 g/cm³."]}, "run_times": ["melt and quench on a learned NEP in LAMMPS, and an anneal on PET-MAD-S 1.6, 6 runs (100 atoms): 1,420 to 1,557 s each on 4 vCPUs (AMD EPYC).", "r²SCAN+rVV10 relaxation in VASP, 6 runs (100 atoms): 250 to 1,049 s each on 16 vCPUs (AMD EPYC, Intel Xeon).", "r²SCAN response to a field in VASP, 4 runs (100 atoms): 1,556 to 4,089 s each on 16 vCPUs (AMD EPYC, Intel Xeon).", "r²SCAN+rVV10 force constants in VASP, 4 runs (100 atoms): 486 to 772 s each on 16 vCPUs (AMD EPYC).", "r²SCAN+rVV10 elastic constants in VASP, 6 runs (100 atoms): 947 to 1,293 s each on 16 vCPUs (AMD EPYC).", "HSE06 levels in VASP, 4 runs (100 atoms): 107 to 353 s each on 16 vCPUs (AMD EPYC, Intel Xeon).", "r²SCAN optical spectrum in VASP, 4 runs (100 atoms): 385 to 647 s each on 16 vCPUs (AMD EPYC)."]}